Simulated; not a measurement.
{"material": "CuAu(101) on IrO₂(101) (rutile structure)", "family": "metal films on metallic oxides", "design": {"metal": "CuAu(101)", "substrate": "IrO2(101)"}, "interface": "CuAu(101) on IrO₂(101) (rutile structure)", "metal_structure": "L1₀", "model": "A clean film on a clean face, at 0 K. It is strained to a common cell with at least six of its atoms to a layer, and never to a smaller one or a multiple of that, even where the two lattices match, so it usually meets the face at many different sites. The work of adhesion is the work to part them, or twice the metal's surface energy if that is less. The contact angle follows from it by the Young–Dupré equation.", "method": "r²SCAN+rVV10 with PAW at 450 eV, in the DFT code. The learned potential PET-MAD searched for the face's reconstruction and the film's placing, and DFT relaxed the lowest that it found, with the ceramic's lower half held and the film's outer layers rigid. There is no dipole correction. Each material's crystal and surface energy, and an insulator's band edges, were calculated once beforehand, and aren't among this design's timed runs.", "check_against_measurements": {"summary": "No measurement of wetting was found for these crystals, so the values are unchecked. On insulating oxides and halides, the same method's changes were 0.73 J/m² off, against 0.84 for predicting none.", "properties": {}}, "known_limit": "The work to part is the strained film's, while the metal's surface energy is the unstrained one. The contact angle, the cap on the work of adhesion and any interface energy therefore mix the two, and may be biased where the strain changes the film's area by over 5%, as it does in this cell. The size of that bias wasn't calculated. There is no Hubbard U, and no spin unless the metal is a magnet, so the oxide's metal ions at the cut face may be poorly described.", "warnings": ["The film is perfectly ordered, and none of its elements is let gather at a face. Its contact angle is only formal."], "work_of_adhesion_J_per_m2": 1.8, "work_to_part_J_per_m2": 1.8, "work_to_part_before_sides_relax_J_per_m2": 2.39, "work_to_part_by_PET_MAD_J_per_m2": 1.29, "given_back_as_sides_relax_J_per_m2": {"film": 0.27, "ceramic": 0.32}, "contact_angle_degrees": 74, "metal_surface_energy_J_per_m2": 1.41, "ceramic_surface_energy_mean_of_both_faces_J_per_m2": 2.29, "first_layer_above_highest_ceramic_atom_angstrom": 1.69, "first_layer_to_nearest_ceramic_atom": {"Au–O": {"least_angstrom": 2.16, "mean_angstrom": 2.47, "film_atoms": 7, "film_atoms_near_the_least": 5, "near_means_within_angstrom": 0.35}, "Au–Ir": {"least_angstrom": 2.68, "mean_angstrom": 2.92, "film_atoms": 7, "film_atoms_near_the_least": 4, "near_means_within_angstrom": 0.35}, "Cu–O": {"least_angstrom": 1.9, "mean_angstrom": 2.09, "film_atoms": 7, "film_atoms_near_the_least": 6, "near_means_within_angstrom": 0.35}, "Cu–Ir": {"least_angstrom": 2.53, "mean_angstrom": 2.82, "film_atoms": 7, "film_atoms_near_the_least": 5, "near_means_within_angstrom": 0.35}}, "in_the_top_angstrom_of_a_cell_of_the_bare_face": "2 O and 2 Ir", "area_angstrom2": 98.0, "film_principal_strains": [0.0608, 0.0223], "angle_as_laid_between_film_shortest_in_plane_bond_and_face_shortest_repeat_degrees": 24.7, "k_mesh": [5, 2, 1], "crystals": ["IrO₂ is indexed in P42/mnm, with a = 4.473 Å, c = 3.159 Å, as DFT relaxed it. It started from the Crystallography Open Database's entry 2101854, which PET-MAD relaxed first.", "CuAu is indexed in P4/mmm, with a = 2.845 Å, c = 3.533 Å, as DFT relaxed it. It started from the Crystallography Open Database's entry 9004223, which PET-MAD relaxed first."], "structure_relaxed_by_PET_MAD": {"cell_angstrom": [[-5.476, 0.0, 0.0], [0.0, -17.893, 0.0], [0.0, 0.0, 28.599]], "elements": ["O", "O", "O", "O", "O", "O", "O", "O", "Ir", "Ir", "Ir", "Ir", "Ir", "Ir", "Ir", "Ir", "O", "O", "O", "O", "O", "O", "O", "O", "O", "O", "O", "O", "O", "O", "O", "O", "Ir", "Ir", "Ir", "Ir", "Ir", "Ir", "Ir", "Ir", "O", "O", "O", "O", "O", "O", "O", "O", "O", "O", "O", "O", "O", "O", "O", "O", "Ir", "Ir", "Ir", "Ir", "Ir", "Ir", "Ir", "Ir", "O", "O", "O", "O", "O", "O", "O", "O", "O", "O", "O", "O", "O", "O", "O", "O", "Ir", "Ir", "Ir", "Ir", "Ir", "Ir", "Ir", "Ir", "O", "O", "O", "O", "O", "O", "O", "O", "Cu", "Cu", "Cu", "Cu", "Cu", "Cu", "Cu", "Au", "Au", "Au", "Au", "Au", "Au", "Au", "Cu", "Cu", "Cu", "Cu", "Cu", "Cu", "Cu", "Au", "Au", "Au", "Au", "Au", "Au", "Au", "Cu", "Cu", "Cu", "Cu", "Cu", "Cu", "Cu", "Au", "Au", "Au", "Au", "Au", "Au", "Au", "Cu", "Cu", "Cu", "Cu", "Cu", "Cu", "Cu", "Au", "Au", "Au", "Au", "Au", "Au", "Au"], "positions_angstrom": [[-4.79, -10.304, 5.5], [-4.79, -5.831, 5.5], [-4.79, -1.358, 5.5], [-4.79, -14.777, 5.5], [-2.052, -9.825, 5.5], [-2.052, -5.352, 5.5], [-2.052, -0.879, 5.5], [-2.052, -14.298, 5.5], [-3.577, -13.524, 6.265], [-3.577, -9.051, 6.265], [-3.577, -4.578, 6.265], [-3.577, -0.105, 6.265], [-0.839, -11.079, 6.265], [-0.839, -6.605, 6.265], [-0.839, -2.132, 6.265], [-0.839, -15.552, 6.265], [-2.476, -12.059, 7.021], [-2.476, -7.586, 7.021], [-2.476, -3.113, 7.021], [-2.476, -16.532, 7.021], [-5.214, -12.544, 7.021], [-5.214, -8.07, 7.021], [-5.214, -3.597, 7.021], [-5.214, -17.017, 7.021], [-1.123, -10.335, 8.056], [-1.123, -5.862, 8.056], [-1.123, -1.388, 8.056], [-1.123, -14.808, 8.056], [-3.861, -9.795, 8.056], [-3.861, -5.322, 8.056], [-3.861, -0.848, 8.056], [-3.861, -14.268, 8.056], [-5.468, -13.399, 8.81], [-5.468, -8.925, 8.81], [-5.468, -4.452, 8.81], [-5.468, -17.872, 8.81], [-2.73, -11.204, 8.81], [-2.73, -6.731, 8.81], [-2.73, -2.258, 8.81], [-2.73, -15.677, 8.81], [-4.339, -12.038, 9.618], [-4.339, -7.565, 9.618], [-4.339, -3.092, 9.618], [-4.339, -16.512, 9.618], [-1.601, -12.564, 9.618], [-1.601, -8.091, 9.618], [-1.601, -3.618, 9.618], [-1.601, -17.037, 9.618], [-2.931, -10.34, 10.617], [-2.932, -5.861, 10.614], [-2.929, -1.399, 10.62], [-2.926, -14.814, 10.626], [-0.194, -9.79, 10.616], [-0.195, -5.308, 10.622], [-0.188, -0.846, 10.615], [-0.19, -14.264, 10.62], [-1.802, -13.42, 11.425], [-1.811, -8.946, 11.412], [-1.819, -4.469, 11.418], [-1.796, -0.008, 11.412], [-4.55, -11.176, 11.417], [-4.549, -6.702, 11.408], [-4.547, -2.232, 11.421], [-4.546, -15.659, 11.416], [-0.709, -11.998, 12.153], [-0.707, -7.53, 12.152], [-0.721, -3.044, 12.16], [-0.691, -16.496, 12.136], [-3.424, -12.572, 12.184], [-3.444, -8.114, 12.135], [-3.459, -3.653, 12.155], [-3.44, -17.083, 12.158], [-4.76, -10.325, 13.225], [-4.742, -5.887, 13.233], [-4.74, -1.436, 13.258], [-4.746, -14.833, 13.231], [-2.018, -9.766, 13.236], [-2.018, -5.28, 13.236], [-1.99, -0.822, 13.231], [-1.988, -14.236, 13.267], [-3.65, -13.401, 14.03], [-3.642, -8.912, 14.015], [-3.672, -4.465, 14.027], [-3.636, -17.87, 14.005], [-0.9, -11.156, 14.034], [-0.9, -6.704, 14.021], [-0.944, -2.273, 14.017], [-0.894, -15.653, 14.047], [-2.557, -11.943, 14.875], [-2.53, -7.48, 14.704], [-2.611, -3.002, 14.756], [-2.514, -16.446, 14.763], [-5.282, -12.595, 14.685], [-5.246, -8.092, 14.793], [-5.375, -3.774, 14.768], [-5.239, -17.076, 14.784], [-5.372, -7.335, 16.539], [-6.061, -22.879, 16.186], [-8.877, -10.441, 16.086], [-6.233, -15.076, 16.522], [-7.666, -12.793, 16.602], [-4.8, -17.744, 16.525], [-8.587, -20.363, 16.528], [-6.136, -10.07, 16.511], [-8.216, -7.996, 16.812], [-5.013, -12.661, 16.873], [-7.607, -17.938, 16.603], [-8.993, -15.032, 16.421], [-5.785, -20.142, 16.714], [-3.322, -23.092, 16.591], [-7.337, -9.0, 18.857], [-9.087, -24.295, 18.837], [-5.924, -11.373, 18.83], [-8.173, -16.458, 18.693], [-9.648, -14.058, 18.786], [-6.611, -18.969, 18.793], [-4.834, -21.765, 18.588], [-4.626, -8.877, 18.686], [-6.29, -24.114, 18.608], [-8.581, -11.392, 18.682], [-5.395, -16.466, 18.704], [-6.922, -13.942, 18.774], [-9.322, -19.056, 18.692], [-7.574, -21.55, 18.726], [-4.979, -7.322, 20.882], [-6.544, -22.659, 20.882], [-8.89, -9.878, 20.882], [-5.761, -14.99, 20.882], [-7.326, -12.434, 20.882], [-9.673, -17.547, 20.882], [-8.108, -20.103, 20.882], [-6.152, -9.878, 20.882], [-7.717, -7.322, 20.882], [-4.588, -12.434, 20.882], [-6.935, -17.547, 20.882], [-8.499, -14.99, 20.882], [-5.37, -20.103, 20.882], [-9.282, -22.659, 20.882], [-6.518, -8.328, 23.098], [-8.082, -23.664, 23.098], [-4.953, -10.884, 23.098], [-7.3, -15.996, 23.098], [-8.865, -13.44, 23.098], [-5.736, -18.552, 23.098], [-9.647, -21.108, 23.098], [-9.256, -8.328, 23.098], [-5.344, -23.664, 23.098], [-7.691, -10.884, 23.098], [-4.562, -15.996, 23.098], [-6.127, -13.44, 23.098], [-8.474, -18.552, 23.098], [-6.909, -21.108, 23.098]]}, "structure_relaxed_by_DFT": {"cell_angstrom": [[-5.476, 0.0, 0.0], [0.0, -17.893, 0.0], [0.0, 0.0, 28.599]], "elements": ["O", "O", "O", "O", "O", "O", "O", "O", "Ir", "Ir", "Ir", "Ir", "Ir", "Ir", "Ir", "Ir", "O", "O", "O", "O", "O", "O", "O", "O", "O", "O", "O", "O", "O", "O", "O", "O", "Ir", "Ir", "Ir", "Ir", "Ir", "Ir", "Ir", "Ir", "O", "O", "O", "O", "O", "O", "O", "O", "O", "O", "O", "O", "O", "O", "O", "O", "Ir", "Ir", "Ir", "Ir", "Ir", "Ir", "Ir", "Ir", "O", "O", "O", "O", "O", "O", "O", "O", "O", "O", "O", "O", "O", "O", "O", "O", "Ir", "Ir", "Ir", "Ir", "Ir", "Ir", "Ir", "Ir", "O", "O", "O", "O", "O", "O", "O", "O", "Cu", "Cu", "Cu", "Cu", "Cu", "Cu", "Cu", "Au", "Au", "Au", "Au", "Au", "Au", "Au", "Cu", "Cu", "Cu", "Cu", "Cu", "Cu", "Cu", "Au", "Au", "Au", "Au", "Au", "Au", "Au", "Cu", "Cu", "Cu", "Cu", "Cu", "Cu", "Cu", "Au", "Au", "Au", "Au", "Au", "Au", "Au", "Cu", "Cu", "Cu", "Cu", "Cu", "Cu", "Cu", "Au", "Au", "Au", "Au", "Au", "Au", "Au"], "positions_angstrom": [[-4.79, -10.304, 5.5], [-4.79, -5.831, 5.5], [-4.79, -1.358, 5.5], [-4.79, -14.777, 5.5], [-2.052, -9.825, 5.5], [-2.052, -5.352, 5.5], [-2.052, -0.879, 5.5], [-2.052, -14.298, 5.5], [-3.577, -13.524, 6.265], [-3.577, -9.051, 6.265], [-3.577, -4.578, 6.265], [-3.577, -0.105, 6.265], [-0.839, -11.079, 6.265], [-0.839, -6.605, 6.265], [-0.839, -2.132, 6.265], [-0.839, -15.552, 6.265], [-2.476, -12.059, 7.021], [-2.476, -7.586, 7.021], [-2.476, -3.113, 7.021], [-2.476, -16.532, 7.021], [-5.214, -12.544, 7.021], [-5.214, -8.07, 7.021], [-5.214, -3.597, 7.021], [-5.214, -17.017, 7.021], [-1.123, -10.335, 8.056], [-1.123, -5.862, 8.056], [-1.123, -1.388, 8.056], [-1.123, -14.808, 8.056], [-3.861, -9.795, 8.056], [-3.861, -5.322, 8.056], [-3.861, -0.848, 8.056], [-3.861, -14.268, 8.056], [-5.468, -13.399, 8.81], [-5.468, -8.925, 8.81], [-5.468, -4.452, 8.81], [-5.468, -17.872, 8.81], [-2.73, -11.204, 8.81], [-2.73, -6.731, 8.81], [-2.73, -2.258, 8.81], [-2.73, -15.677, 8.81], [-4.339, -12.038, 9.618], [-4.339, -7.565, 9.618], [-4.339, -3.092, 9.618], [-4.339, -16.512, 9.618], [-1.601, -12.564, 9.618], [-1.601, -8.091, 9.618], [-1.601, -3.618, 9.618], [-1.601, -17.037, 9.618], [-2.925, -10.348, 10.609], [-2.931, -5.87, 10.607], [-2.93, -1.401, 10.61], [-2.925, -14.818, 10.615], [-0.19, -9.782, 10.609], [-0.195, -5.3, 10.614], [-0.19, -0.84, 10.605], [-0.188, -14.258, 10.612], [-1.804, -13.423, 11.416], [-1.814, -8.947, 11.401], [-1.824, -4.471, 11.405], [-1.8, -0.006, 11.401], [-4.551, -11.174, 11.406], [-4.553, -6.7, 11.401], [-4.552, -2.23, 11.407], [-4.55, -15.655, 11.403], [-0.717, -11.994, 12.143], [-0.718, -7.523, 12.144], [-0.731, -3.04, 12.146], [-0.693, -16.502, 12.137], [-3.434, -12.581, 12.174], [-3.46, -8.125, 12.118], [-3.47, -3.654, 12.14], [-3.441, -17.076, 12.143], [-4.756, -10.322, 13.201], [-4.747, -5.877, 13.204], [-4.752, -1.426, 13.223], [-4.748, -14.831, 13.202], [-2.017, -9.759, 13.207], [-2.024, -5.273, 13.213], [-2.0, -0.819, 13.203], [-1.994, -14.247, 13.236], [-3.644, -13.406, 13.984], [-3.624, -8.906, 13.99], [-3.664, -4.459, 14.003], [-3.636, -17.868, 13.97], [-0.886, -11.153, 13.995], [-0.893, -6.697, 13.993], [-0.938, -2.268, 13.982], [-0.885, -15.656, 14.023], [-2.543, -11.953, 14.802], [-2.51, -7.49, 14.671], [-2.592, -3.006, 14.709], [-2.486, -16.501, 14.758], [-5.268, -12.593, 14.641], [-5.211, -8.055, 14.76], [-5.357, -3.75, 14.741], [-5.202, -17.05, 14.755], [-5.262, -7.324, 16.517], [-6.016, -22.891, 16.149], [-8.823, -10.415, 16.071], [-6.125, -15.028, 16.458], [-7.573, -12.728, 16.52], [-4.736, -17.778, 16.465], [-8.542, -20.312, 16.466], [-6.114, -10.064, 16.458], [-8.114, -7.964, 16.774], [-4.928, -12.63, 16.807], [-7.522, -17.882, 16.608], [-8.903, -14.984, 16.367], [-5.759, -20.164, 16.682], [-3.297, -23.073, 16.558], [-7.356, -9.083, 18.786], [-9.159, -24.326, 18.755], [-5.981, -11.403, 18.743], [-8.275, -16.48, 18.646], [-9.72, -14.123, 18.72], [-6.647, -19.019, 18.733], [-4.826, -21.824, 18.507], [-4.612, -8.913, 18.584], [-6.345, -24.13, 18.522], [-8.616, -11.438, 18.599], [-5.482, -16.491, 18.584], [-6.964, -13.961, 18.664], [-9.34, -19.061, 18.606], [-7.563, -21.555, 18.632], [-4.956, -7.319, 20.768], [-6.521, -22.656, 20.768], [-8.868, -9.875, 20.768], [-5.738, -14.987, 20.768], [-7.303, -12.431, 20.768], [-9.65, -17.544, 20.768], [-8.085, -20.1, 20.768], [-6.13, -9.875, 20.769], [-7.694, -7.319, 20.769], [-4.565, -12.431, 20.769], [-6.912, -17.544, 20.769], [-8.476, -14.987, 20.769], [-5.347, -20.1, 20.769], [-9.259, -22.656, 20.769], [-6.495, -8.325, 22.984], [-8.06, -23.661, 22.984], [-4.93, -10.881, 22.984], [-7.277, -15.993, 22.984], [-8.842, -13.437, 22.984], [-5.713, -18.549, 22.984], [-9.624, -21.105, 22.984], [-9.233, -8.325, 22.985], [-5.322, -23.661, 22.985], [-7.668, -10.881, 22.985], [-4.539, -15.993, 22.985], [-6.104, -13.437, 22.985], [-8.451, -18.549, 22.985], [-6.886, -21.105, 22.985]]}, "run_times": ["search of a film's placings with PET-MAD (152 atoms): 137 s on 16 vCPUs (AMD EPYC).", "r²SCAN+rVV10 relaxation of a slab, 5 runs (56 to 152 atoms): 151 to 1,733 s each on 16 vCPUs (AMD EPYC, Intel Xeon)."]}